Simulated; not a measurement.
{"formula": "Ti4MnCu3", "space_group": "P4/mmm", "property": "magnetic ground state among collinear orders", "method": {"name": "r²SCAN", "program": "dft", "known_error": "On metals with no moment on V to Ni or in an f shell in our tests, it told rightly whether a magnet has a net moment or is an antiferromagnet in 4 of 7, gave moments to 7 of 18 that have no magnetic order, and made weak magnets' moments several times too large. Its competing phases and elements may have used any of our builds. Put on one zero, their energies agreed within 0.13 meV per atom in nine of ten, but about one magnetic run in fifty ended in another state."}, "notes": ["The moments are spins alone, and a site's is that within a sphere whose radius is about 0.4 of its atom's shortest bond.", "A label such as Ti1 counts that element's sites, in the structure's order.", "The polarisation is averaged over about 0.1 eV.", "Moments that are too large can reverse the polarisation's sign, as they do in iron.", "In our tests r²SCAN made most magnetic metals' net moments too large, a few by over half. A weak moment can be several times too large, and even a large one may not be real."], "caution": "Some of these results are doubtful; see the notes after them.", "values": {"magnetic_order": "ferrimagnetic", "kind_of_order_is_decided_in_this_method": true, "net_moment_μB_per_formula_unit": 2.66, "magnetisation_T": 0.28, "site_moments_μB": {"Ti1": 0.21, "Ti2": 0.75, "Mn": -0.27, "Cu1": 0.11, "Cu2": 0.09}, "spin_polarisation_at_fermi_level_percent": 4, "list_of_orders": [{"order": "the ground state's order (spins opposed in none of the Ti2–Ti2 pairs at 3.02 Å, none at 3.14 Å and all of the Mn–Ti2 pairs at 5.06 Å)", "energy_meV_per_magnetic_atom": 0}, {"order": "spins opposed in none of the Ti2–Ti2 pairs at 3.02 Å and all at 3.14 Å (no moment on Mn)", "energy_meV_per_magnetic_atom": 19.5}, {"order": "spins opposed in none of the Ti2–Ti2 pairs at 3.02 Å, all at 3.14 Å and all of the Mn–Ti2 pairs at 5.06 Å", "energy_meV_per_magnetic_atom": 22}, {"order": "spins opposed in all of the Ti2–Ti2 pairs at 3.02 Å and none at 3.14 Å (0.5 μB on Ti and no moment on Mn)", "energy_meV_per_magnetic_atom": 123}]}, "structure": {"cell": {"a": 3.015, "c": 12.338}, "sites": [["Ti", "2g", 0, 0, 0.1148], ["Ti", "2g", 0, 0, 0.3722], ["Mn", "1c", 0.5, 0.5, 0], ["Cu", "1d", 0.5, 0.5, 0.5], ["Cu", "2h", 0.5, 0.5, 0.2399]], "relaxed_in": "r²SCAN", "starting_structure": "a calculated one from the Alexandria database"}, "ground_state": {"method": "r²SCAN", "program": "dft", "energy_above_hull_meV_per_atom": 43}, "notes_on_the_results": {"notes": ["By their coarse meshes of k-points, the list's energies can be several meV off.", "This is the lowest state found from 15 collinear starts. The list's distances and energies, per magnetic atom, are from rougher runs with fewer k-points, on the structure relaxed from parallel spins. Some spins of a parallel start turned over by themselves, so there is no relaxed parallel state to compare with. The list leaves out further states, from +76 up. The atoms that count as magnetic here are half of the Ti."]}}